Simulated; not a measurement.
{"formula": "C20H24N8O6S6", "space_group": "P-1", "property": "effective masses", "method": {"name": "r²SCAN+rVV10 without spin–orbit coupling or phonons, as the bare bands' conductivity masses, averaged over each edge's carriers at 300 K", "program": "The DFT code and BoltzTraP2 26.3.1", "known_error": "We have no test on crystals of molecules or on bands as narrow as its electrons', whose masses depend strongly on the functional, and whose real carriers often hop as small polarons."}, "notes": ["A carrier's mass is the harmonic mean over directions.", "The distance to the next band is the least at one k-point, among the states within 0.1 eV of the edge.", "Values are capped at 50 mₑ. A heavier mass is only rough, and the interpolation's noise can make it far too light.", "Coordinates of k are in the reciprocal axes of the conventional cell."], "caution": "Some of these results are doubtful; see the notes after them.", "structure": {"cell": {"a": 6.271, "b": 7.111, "c": 15.048, "alpha": 90.41, "beta": 95.88, "gamma": 97.77}, "sites": [["C", "2i", 0.0431, 0.0372, 0.0406], ["C", "2i", 0.0538, 0.7013, 0.2413], ["C", "2i", 0.0783, 0.6401, 0.1561], ["C", "2i", 0.1019, 0.1919, 0.1977], ["C", "2i", 0.1045, 0.4222, 0.904], ["C", "2i", 0.1542, 0.3008, 0.7328], ["C", "2i", 0.3007, 0.1759, 0.1761], ["C", "2i", 0.3117, 0.4188, 0.878], ["C", "2i", 0.3363, 0.3599, 0.7921], ["C", "2i", 0.4486, 0.2506, 0.4096], ["H", "2i", 0.0672, 0.2546, 0.2594], ["H", "2i", 0.1947, 0.7507, 0.2877], ["H", "2i", 0.1935, 0.3727, 0.4427], ["H", "2i", 0.192, 0.0413, 0.407], ["H", "2i", 0.2363, 0.6402, 0.1334], ["H", "2i", 0.2525, 0.8219, 0.6009], ["H", "2i", 0.2585, 0.581, 0.5833], ["H", "2i", 0.4045, 0.527, 0.4066], ["H", "2i", 0.4496, 0.2239, 0.2177], ["H", "2i", 0.4467, 0.9646, 0.4113], ["H", "2i", 0.4519, 0.4665, 0.9251], ["H", "2i", 0.4952, 0.3596, 0.7702], ["O", "2i", 0.0626, 0.3321, 0.5623], ["O", "2i", 0.0966, 0.0165, 0.6193], ["O", "2i", 0.418, 0.2478, 0.616], ["N", "2i", 0.0943, 0.4899, 0.991], ["N", "2i", 0.3278, 0.3922, 0.4099], ["N", "2i", 0.3405, 0.7119, 0.599], ["N", "2i", 0.3565, 0.0725, 0.4146], ["S", "2i", 0.1151, 0.8954, 0.8785], ["S", "2i", 0.1848, 0.2188, 0.6247], ["S", "2i", 0.3211, 0.0679, 0.0743]], "relaxed_in": "r²SCAN+rVV10", "starting_structure": "a measured one from the Crystallography Open Database"}, "values": {"electron_mass_mₑ": 6.7, "electron_masses_by_direction_mₑ": {"along b": 2.3, "at 21° from [10−1]": "over 50", "at 25° from [101]": "over 50"}, "electron_density_of_states_mass_mₑ": 6.7, "effective_density_of_conduction_states_at_300_K_per_cm3": 4.4e+20, "conduction_bottom_at": "zone-boundary point k = (0, 0, 0.5)", "distance_to_the_next_conduction_band_eV": 1.33, "hole_mass_mₑ": 2.2, "hole_masses_by_direction_mₑ": {"at 6° from the normal to the bc plane": 1.1, "at 2° from b": 2.4, "normal to the ab plane": "over 50"}, "hole_density_of_states_mass_mₑ": 2.6, "effective_density_of_valence_states_at_300_K_per_cm3": 1e+20, "valence_top_at": "zone-boundary point k = (0.5, 0, −0.5)", "distance_to_the_next_valence_band_eV": 1.56}, "ground_state": {"method": "r²SCAN+rVV10", "program": "dft", "energy_above_hull_meV_per_atom": 206, "magnetic_order": "none"}, "notes_on_the_results": {"notes": ["Electrons, whose edge lies at the zone-boundary point k = (0, 0, 0.5): 2.34 mₑ along b, 91 at 21° from [10−1] and 120 at 25° from [101], with a harmonic mean of 6.73. Their density-of-states mass, with all bands and valleys, is 6.70 mₑ. At the edge's own wavevector, the next band lies 1.67 eV higher. Among the states within 0.1 eV of the edge, that vertical distance falls to about 1.33 eV.", "Holes, whose edge lies at the zone-boundary point k = (0.5, 0, −0.5): 1.08 mₑ at 6° from the normal to the bc plane, 2.36 at 2° from b and 7300 normal to the ab plane, with a harmonic mean of 2.23. Their density-of-states mass, with all bands and valleys, is 2.58 mₑ. At the edge's own wavevector, the next band lies 1.66 eV lower. Among the states within 0.1 eV of the edge, that vertical distance falls to about 1.56 eV.", "The gap of these bands, 0.36 eV, is well under HSE06's with spin–orbit coupling, 0.84, so their edges may be other states than the real ones, or have other shapes.", "The remaining notes are on the crystal's structure and ground state.", "In r²SCAN+rVV10, a gap as narrow as this crystal's is often half the real one, or less."]}, "run_times": {"this_property": ["r²SCAN+rVV10 single point with band energies, 6 runs (64 atoms, 40 k-points): from 10 s (bands at 1 k-point) to 2.1 min (bands at 320 k-points) on 16 vCPUs, summing to 5.8 min.", "BoltzTraP2, band interpolation and Boltzmann transport (64 atoms, 2 bands, 304 irreducible k-points): 5 s on 4 vCPUs (Intel Xeon).", "Together these used 92 vCPU-minutes."]}}